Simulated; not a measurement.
{"formula": "TlPb2YCl8", "space_group": "P2/m", "property": "electric field gradients and quadrupole couplings", "method": {"name": "r²SCAN+rVV10", "program": "dft", "known_error": "In our tests on 74 crystals, 83 quadrupole couplings of various elements lay typically 10% from the measured ones, and within 25% four times in five, though small ones can be far off."}, "notes": ["The gradients are for atoms at rest. Vzz is the tensor's principal value of largest size. A coupling is the size of eQVzz/h, for the isotope's tabulated quadrupole moment Q (Stone, IAEA, INDC(NDS)-0833, 2021). A site's number counts its element's sites in the structure's order.", "Spin–orbit coupling is left out, which can move the gradients at and beside Tl and Pb. In our tests it moved some heavy elements' by next to nothing, and Bi's in Bi₂Se₃ by over half.", "We haven't compared a gradient at Tl and Pb with measurement, so the known error doesn't cover it.", "The remaining notes are on the crystal's structure and ground state.", "The gap of a halide in r²SCAN+rVV10 is typically 25 to 35% too narrow, by our tests.", "With spin–orbit coupling a gap in r²SCAN+rVV10 is usually too narrow, so it needn't be nearer the real one than the gap without."], "caution": "Some of these results are doubtful; see the notes after them.", "values": {"sites": {"Tl": {"Vzz_1e21_V_per_m2": 6.76, "asymmetry": 0.05}, "Pb": {"Vzz_1e21_V_per_m2": -10.3, "asymmetry": 0.8}, "Y": {"Vzz_1e21_V_per_m2": 1.95, "asymmetry": 0.3}, "Cl1": {"Vzz_1e21_V_per_m2": -6.23, "asymmetry": 0.85, "Vzz_axis": "at 83° to its shortest bond (to Pb)", "isotope": "35Cl", "quadrupole_coupling_size_MHz": 12.3, "highest_NQR_line_MHz": 6.86}, "Cl2": {"Vzz_1e21_V_per_m2": -6.56, "asymmetry": 0.6, "Vzz_axis": "at 78° to its shortest bond (to Y)", "isotope": "35Cl", "quadrupole_coupling_size_MHz": 13.0, "highest_NQR_line_MHz": 6.86}, "Cl3": {"Vzz_1e21_V_per_m2": 6.09, "asymmetry": 0.66, "Vzz_axis": "at 28° to its shortest bond (to Y)", "isotope": "35Cl", "quadrupole_coupling_size_MHz": 12.0, "highest_NQR_line_MHz": 6.44}}}, "structure": {"cell": {"a": 6.447, "b": 8.816, "c": 6.638, "beta": 90.46}, "sites": [["Tl", "1a", 0, 0, 0], ["Pb", "2l", 0.5, 0.2496, 0.5], ["Y", "1b", 0, 0.5, 0], ["Cl", "2m", 0.2577, 0, 0.6131], ["Cl", "2n", 0.2281, 0.5, 0.6667], ["Cl", "4o", 0.247, 0.2864, 0.1418]], "relaxed_in": "r²SCAN+rVV10", "starting_structure": "a calculated one from the Alexandria database"}, "ground_state": {"method": "r²SCAN+rVV10", "program": "dft", "energy_above_hull_meV_per_atom": 78, "magnetic_order": "none"}, "notes_on_the_results": {"notes": ["By Löwdin's projections, Cl1's p orbital along the axis of Vzz holds 1.92 electrons, and the two across it 1.77 each on average; Cl2's p orbital along the axis of Vzz holds 1.91 electrons, and the two across it 1.79 each on average; Cl3's p orbital along the axis of Vzz holds 1.75 electrons, and the two across it 1.86 each on average. These counts move charge from anions to cations, so they compare only between sites with like neighbours, and to about 0.03 electron. In our tests an imbalance of under 0.2 electron followed the gradient poorly.", "Where the asymmetry is near 1, Vzz's sign and axis say little."]}, "run_times": {"this_property": ["r²SCAN+rVV10 single point with electric field gradients (12 atoms, 96 k-points): 9 s on 16 vCPUs (Intel Xeon).", "r²SCAN+rVV10 single point (12 atoms, 96 k-points): 11 s on 16 vCPUs (Intel Xeon).", "Together these used 5.3 vCPU-minutes."]}}